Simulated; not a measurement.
{"formula": "ErAu3Al7", "space_group": "R-3c", "property": "optical response and colour of a metal", "method": {"name": "r²SCAN", "program": "our DFT code", "known_error": "In our tests on 21 metals, its reflectance near 633 nm missed the measured one by 4 percentage points in the median, but by 19 to 28 in copper, TiN and AuAl₂, and in an earlier test by 38 in VN."}, "notes": ["The spectrum is that of independent particles, without local fields or spin–orbit coupling. The free electrons' damping isn't calculated, but taken as 0.1 eV. The transitions between bands are smeared by 0.1 eV, and their lifetimes, which would smooth peaks and dips, are left out.", "A reflectance is a flat surface's at normal incidence, and the colour is that of its mirror reflection in daylight. They and ε are means over polarisations. The film is free-standing and has that mean ε, and the sunlight is AM1.5G. The sphere is far smaller than the wavelength, and a value for a range is a mean over photon energy.", "r²SCAN puts the filled d bands of Au too high, so any transitions from them begin too low, in a true metal by some tenths of an eV. The 4f electrons of Er are held in the core, so every transition from or to them is missing.", "The lowest plasmon is taken as the first energy at which ε₁ rises through zero with an ε₂ under 2, or under 5 if that zero is sharp. The strongest peak of energy loss can lie far higher. Over 8 eV ε₁ often grazes zero, so the plasmon can be many eV wide, and another zero could have counted. Its energy hasn't been tested against measurement.", "The remaining notes are on the crystal's structure and ground state.", "Er is calculated as trivalent, with its 4f electrons held in the core, so their moment and levels are left out. Its PAW file is pslibrary's, regenerated with an added f projector that was set by agreement with VASP.", "The ground state's values with spin–orbit coupling are our DFT code's without it, plus the changes that VASP finds in r²SCAN, since our DFT code can't add it with our PAW files that hold 4f electrons in the core."], "values": {"unscreened_plasma_energy_of_free_electrons_eV": 3.61, "least_unscreened_plasma_energy_over_polarisations_eV": 2.39, "polarisation_of_plasmon_and_onset": "across c", "lowest_plasmon_eV": 15.68, "interband_onset_eV": null, "reflectance_percent": {"450 nm": 58, "550 nm": 58, "633 nm": 58, "650 nm": 58}, "permittivity_at_633_nm": {"ε1": 9.0, "ε2": 33}, "interband_ε2": {"0.5 eV": 20, "0.75 eV": 19, "1 eV": 24, "1.25 eV": 31, "1.5 eV": 29, "2 eV": 33, "3 eV": 22, "5 eV": 7.0}, "colour_CIELAB": {"L*": 81, "a*": 0, "b*": 0, "C*": 0}, "sunlight_absorbed_by_an_opaque_piece_percent": 43, "daylight_through_a_10_nm_film_percent": 14, "width_of_hyperbolic_range_eV": 0.0, "absorption_of_a_small_sphere_in_water_um2_per_um3": {"400 to 700 nm": 9.6, "700 to 1350 nm": 3.4}, "mean_interband_ε2_from_800_to_2500_nm": 24}, "structure": {"cell": {"a": 8.032, "c": 20.919}, "sites": [["Er", "6b", 0, 0, 0], ["Au", "18e", 0.3258, 0, 0.25], ["Al", "6a", 0, 0, 0.25], ["Al", "36f", 0.0101, 0.2053, 0.1371]], "relaxed_in": "r²SCAN", "starting_structure": "a measured one from the Crystallography Open Database"}, "ground_state": {"method": "r²SCAN", "program": "our DFT code", "energy_above_hull_meV_per_atom": 0, "magnetic_order_without_4f_moments": "none"}, "notes_on_the_results": {"notes": ["The free electrons' plasma energy is 3.61 eV (4.1 across c and 2.4 along c). The plasmon is given for light polarised across c, where the crystal conducts best. That polarisation's ε₁ first rises through zero at 0.72 eV, but with an ε₂ of 27 that is too damped to count as a plasmon. The lowest zero that is sharp, or has little loss, is the plasmon at 15.68 eV.", "Up to 8 eV, the mean ε₂ of the transitions between bands has a local peak of 33 at 2.0 eV. For light polarised across c, the ε₂ of the transitions between bands is already over 1 at 0.3 eV, the lowest energy that is looked at, so no onset is given. A clear window, in which it stays under 1 just above the plasmon, is looked for only where the plasmon lies under 5 eV.", "The absorption of a small sphere of it in water has no strong, clear peak between 0.5 and 5 eV, but rises to 64 μm² per μm³ by 5 eV. The sphere's plasmon needs ε₁ near −3.5 and a small ε₂.", "From 2.37 eV to 2.98 eV, ε₁ is negative for one polarisation and positive for another, and that is the widest of several such stretches. But to count as hyperbolic it has to be larger in size than ε₂ in both, and no such range is 0.05 eV wide. Within that stretch it comes nearest at 2.58 eV, where ε is −3.3 + 26i across c and 3.3 + 27i along c."]}, "run_times": {"this_property": ["Our DFT code, r²SCAN single point with independent-particle optics (22 atoms, 196 k-points, 124 empty bands): 17 min on 16 vCPUs (AMD EPYC)."]}}